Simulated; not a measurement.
{"property": "XPS core-level shifts at a defect", "host": "litharge-type SnO", "formula": "SnO", "space_group": "P4/nmm", "defect": "F on a site of O next to In on a site of Sn", "symbol": "F_O–In_Sn(0)", "charge": 0, "series": ["Core-level shifts of In in litharge-type SnO", "Core-level shifts of F in litharge-type SnO", "Core-level shifts of the host's atoms around a guest on a site of O next to In on a site of Sn in litharge-type SnO"], "method": "Every value is calculated by DFT, and not measured, in the plane-wave PAW program VASP 6.6.1. The cell has 120 sites, on a lattice from r²SCAN in our DFT code, with one mean-value k-point, a cutoff of 410 eV and the PAW files F, In_d, O and Sn_d. The start is the lowest state of this charge in an earlier search of many sites, shapes and spins, in r²SCAN and HSE06. Its relaxation is in the meta-GGA r²SCAN, as a closed shell. That state's bonds, charges and core levels are used to choose at most three atoms, within 5.5 Å of the defect. On that structure, r²SCAN, the screened hybrid HSE06 and the GGA PBEsol give each one's binding energy as the difference of two total energies (ΔSCF), without and with a whole core hole. Its electron leaves the cell, the valence electrons relax, and the atoms and the other core electrons are held. The hole has no spin, and there is no spin–orbit coupling. Such an energy holds a constant of the PAW file, so only its shift is given, from a reference in the same supercell. Our own code aligns each cell with the perfect one by its far atoms' core levels, and takes out the potential of a charged defect's images, as Kumagai and Oba's point charges (Phys. Rev. B 89, 195205) in the crystal's calculated static permittivity. Bader charges are from critic2, with the smooth valence density summed in the whole density's basins, so they can differ from all-electron ones. The warm-ups start from neutral atoms' density, which in a charged cell draws a harmless warning from VASP's mixer (BRMIX).", "definitions": "A positive shift is to a higher binding energy. It's that between two peaks of one sample, with one Fermi level, in the limit of few defects. A defect that moves the Fermi level also moves all the peaks together, which isn't counted. A charged defect's own potential is counted, with no screening by free carriers or by a nearby defect of the other sign. The initial-state part is from the Kohn–Sham core level in the ground state, and the screening part is the rest, which is negative where the electrons screen the hole better than at the reference. The final state is the one that an SCF with a closed shell reached, and there are no satellites, widths or intensities. Few atoms lie beside a dilute defect, so a shift doesn't show that its peak could be seen. A small v is a vacancy.", "lab_check": "This method missed its lab check, whose mark was a mean miss of 25%. On 36 shifts of a host's atom with one or two known bonds changed, r²SCAN's mean miss was 0.63 eV, or 56% of the measured shifts' mean size (59% in HSE06 and 52% in PBEsol). Of the 34 that were measured at 0.3 eV or more, it gave 33 the right sign and 1 almost no shift, but it gave the smaller shift of Si–H in silicon the wrong sign. All are lines of O, C, Si, Ge or As, so no metal's line was checked, and none was measured at a lone defect in a bulk crystal. They are of the same bond at a surface, at an interface or in a film, where its strain, screening and charge differ. Our shift was too large in 13 of the 14 where our defect was charged (mostly O–H), and too small in 15 of the 22 where it was neutral. On 6 shifts between two forms of a guest, mostly in heavily doped or implanted samples, r²SCAN's mean miss was 2.55 eV (89%), with every sign right. Most of that miss is from two shifts in SiO₂ between forms of opposite charge, which it made about 2.5 times too large.", "known_error": "In our tests in r²SCAN, a cell about twice as large moved 35 shifts at 16 charged defects by a mean 0.02 eV (1.5% of their mean size) and at most 0.08, and 12 shifts at 6 neutral ones by a mean 0.04 eV (6%) and at most 0.15, at a deep defect in silicon. A cutoff of 600 eV with harder PAW files for the light elements moved 20 shifts by a mean 0.01 eV (0.7%). Like atoms' core levels in the perfect cells differ by up to 0.04 eV, and mostly by under 0.01, so a shift of under 0.1 eV means little. Searching 61 defects again, with three times the random moves, found a lower state at 7 of their 183 stable charges (4%).", "lines": [{"line": "In 3d", "atom": "In1", "which": "the defect's own In", "neighbours_in_r²SCAN": "3 O at 2.30 to 2.44 Å and 1 F at 2.51 Å", "Bader_charge_in_r²SCAN_e": 0.81, "against": "the line of In_Sn(-1) in the same crystal", "shift_eV": {"r²SCAN": 0.36, "HSE06": 0.37, "PBEsol": 0.35}, "agreement_between_methods": "The three methods agree on the sign. They span 0.02 eV, or 6% of their mean size.", "parts_in_r²SCAN_eV": {"initial_state": 0.33, "screening": 0.03}, "alignment_and_images_included_in_r²SCAN_eV": 0.16, "reference_sites_in_r²SCAN": [{"neighbours": "4 O at 2.39 to 2.40 Å", "Bader_charge_e": 0.81}]}, {"line": "F 1s", "atom": "F2", "which": "the defect's own F", "neighbours_in_r²SCAN": "3 Sn at 2.32 to 2.36 Å, 1 In at 2.51 Å and 4 O at 2.62 to 2.71 Å", "Bader_charge_in_r²SCAN_e": -0.84, "against": "the line of F_O(+1) in the same crystal", "shift_eV": {"r²SCAN": -0.38, "HSE06": -0.38, "PBEsol": -0.37}, "agreement_between_methods": "The three methods agree on the sign. They span 0.01 eV, or 3% of their mean size.", "parts_in_r²SCAN_eV": {"initial_state": -0.38, "screening": 0.0}, "alignment_and_images_included_in_r²SCAN_eV": -0.18, "reference_sites_in_r²SCAN": [{"neighbours": "4 Sn at 2.37 to 2.38 Å and 4 O at 2.62 to 2.63 Å", "Bader_charge_e": -0.84}]}, {"line": "O 1s", "atom": "O7", "which": "the O whose bonds the defect changes most, or one of several such, which is on or near a site of its own, 2.4 Å from the nearest part of the defect", "neighbours_in_r²SCAN": "3 Sn at 2.16 to 2.23 Å, 1 In at 2.41 Å and 1 F at 2.70 Å", "Bader_charge_in_r²SCAN_e": -1.3, "against": "the line of O in the perfect crystal", "shift_eV": {"r²SCAN": -0.2, "HSE06": -0.2, "PBEsol": -0.19}, "agreement_between_methods": "The three methods agree on the sign. They span 0.01 eV, or 5% of their mean size.", "parts_in_r²SCAN_eV": {"initial_state": -0.18, "screening": -0.02}, "alignment_and_images_included_in_r²SCAN_eV": -0.02, "reference_sites_in_r²SCAN": [{"neighbours": "4 Sn at 2.23 Å", "Bader_charge_e": -1.32}]}], "structure_in_r²SCAN": {"shape": "One In lies on a 4-fold site of Sn, with 3 O at 2.30 to 2.44 Å and 1 F at 2.51 Å. One F lies on a 4-fold site of O, with 3 Sn at 2.32 to 2.36 Å, 1 In at 2.51 Å and 4 O at 2.62 to 2.71 Å. Those two atoms are 2.51 Å apart.", "largest_force_eV_per_Å": 0.02, "triplet_above_the_closed_shell_at_this_structure_and_k_point_eV": 0.76, "nearest_and_most_shifted_atoms": {"columns": "atom, x, y and z (Å from the defect's middle), Bader charge (e), and initial-state shift (eV; F 1s, In 3d, O 1s and Sn 3d) from its own site in the perfect crystal, or for one of the defect's own atoms from its reference", "rows": ["In1 -1.006 0.009 -0.752 +0.81 +0.33", "F2 1.007 -0.009 0.752 -0.84 -0.38", "O3 -2.842 0.019 0.632 -1.31 -0.15", "Sn4 0.972 -2.063 1.826 +1.33 +0.15", "Sn5 0.975 2.071 1.830 +1.33 +0.13", "Sn6 2.975 0.005 -0.555 +1.33 +0.23", "O7 -0.830 1.967 0.650 -1.30 -0.18", "O8 -0.860 -1.971 0.670 -1.31 -0.15", "O9 2.848 -1.869 0.613 -1.31 +0.06", "O10 2.832 1.878 0.614 -1.31 +0.07", "Sn11 -2.794 1.923 -3.149 +1.30 -0.01", "Sn12 -2.818 -1.891 -3.145 +1.30 +0.00", "Sn13 -2.755 1.896 1.765 +1.32 -0.07", "Sn14 -2.782 -1.869 1.761 +1.32 -0.06", "Sn15 0.988 1.903 -3.147 +1.30 -0.04", "Sn16 0.989 -1.903 -3.146 +1.30 -0.04", "Sn17 -4.706 0.028 -0.520 +1.32 -0.08", "O18 4.801 0.013 0.583 -1.32 +0.14"]}, "references": {"F_O(+1)": "One F lies on a 4-fold site of O, with 4 Sn at 2.37 to 2.38 Å and 4 O at 2.62 to 2.63 Å.", "In_Sn(-1)": "One In lies on a 4-fold site of Sn, with 4 O at 2.39 to 2.40 Å."}, "primitive_cell_Å": ["3.8079 0.0000 0.0000", "0.0000 3.8079 0.0000", "0.0000 0.0000 4.9387"], "supercell_matrix": [[-1, -2, 2], [2, 1, 2], [-2, 3, 0]], "nearest_image_Å": 13}, "run_times": ["r²SCAN relaxation in VASP, with core levels and a triplet's single point, 3 runs (120 atoms): 728 to 1,037 s each on 16 vCPUs (AMD EPYC, Intel Xeon).", "r²SCAN relaxation of the perfect cell in VASP, with core levels (120 atoms): 358 s on 16 vCPUs (Intel Xeon).", "r²SCAN single point in VASP, and its Bader charges in critic2, 4 runs (120 atoms): 233 to 461 s each on 16 vCPUs (AMD EPYC, Intel Xeon).", "r²SCAN single points without a core hole and with each, in VASP, from a semilocal warm-up, 4 runs (120 atoms): 887 to 2,053 s each on 16 vCPUs (AMD EPYC).", "HSE06 single point without a core hole, in VASP, from a semilocal warm-up, 4 runs (120 atoms): 1,090 to 1,487 s each on 16 vCPUs (AMD EPYC, Intel Xeon).", "HSE06 single point with a core hole, in VASP, from a semilocal warm-up, 6 runs (120 atoms): 1,562 to 2,537 s each on 16 vCPUs (AMD EPYC, Intel Xeon).", "PBEsol single points without a core hole and with each, in VASP, from a semilocal warm-up, 4 runs (120 atoms): 269 to 897 s each on 16 vCPUs (AMD EPYC, Intel Xeon).", "PBEsol single point without a core hole, in VASP, from a semilocal warm-up (120 atoms): 191 s on 16 vCPUs (AMD EPYC)."]}